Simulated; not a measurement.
{"formula": "CaFeAsF", "space_group": "P4/nmm", "property": "magnetic ground state among collinear orders", "method": {"name": "r²SCAN", "program": "dft", "known_error": "On insulators without a U in our tests, it told rightly whether a magnet has a net moment or is an antiferromagnet in 124 of 135, missed measured ordered moments by 0.4 μB on average, and gave an order to 9 of 22 that really have none. Its competing phases and elements may have used one too. Put on one zero, their energies agreed within 0.13 meV per atom in nine of ten, but about one magnetic run in fifty ended in another state."}, "notes": ["The moments are spins alone, and a site's is that within a sphere whose radius is about 0.4 of its atom's shortest bond.", "In square sheets of Fe in tetrahedra, r²SCAN gives moments that are too large, and often a gap. Real crystals with such sheets are mostly metals, with smaller moments or, as in FeSe and LiFeAs, no magnetic order."], "caution": "Some of these results are doubtful; see the notes after them.", "values": {"magnetic_order": "antiferromagnetic", "kind_of_order_is_decided_in_this_method": true, "net_moment_μB_per_formula_unit": 0.0, "site_moments_μB": {"Fe": [2.86, -2.86]}, "list_of_orders": [{"order": "the ground state's order (spins opposed in half of the Fe–Fe pairs at 2.77 Å, all at 3.92 Å and all at 8.58 Å)", "energy_meV_per_magnetic_atom": -327}, {"order": "spins opposed in half of the Fe–Fe pairs at 2.77 Å, all at 3.92 Å and none at 8.58 Å", "energy_meV_per_magnetic_atom": -327}, {"order": "spins opposed in half of the Fe–Fe pairs at 2.77 Å, half at 3.92 Å and none at 8.58 Å", "energy_meV_per_magnetic_atom": -178}, {"order": "spins opposed in all of the Fe–Fe pairs at 2.77 Å, none at 3.92 Å and none at 8.58 Å", "energy_meV_per_magnetic_atom": -99}, {"order": "parallel spins", "energy_meV_per_magnetic_atom": 0}]}, "structure": {"origin_choice": 2, "cell": {"a": 3.915, "c": 8.583}, "sites": [["Ca", "2c", 0.25, 0.25, 0.3502], ["Fe", "2a", 0.75, 0.25, 0], ["As", "2c", 0.25, 0.25, 0.8314], ["F", "2b", 0.75, 0.25, 0.5]], "relaxed_in": "r²SCAN", "starting_structure": "a calculated one from the Open Quantum Materials Database"}, "measured": ["The measured magnetic order is antiferromagnetic, in a stripe pattern, at low temperature (quoted by Mishra et al., arXiv:1105.1649, 2011).", "The measured ordered moment of its Fe atoms is 0.49 μB, in the slightly orthorhombic low-temperature phase, by neutron diffraction, on a powder (quoted by Terashima et al., arXiv:1710.03938, 2017).", "A real order can be non-collinear, or repeat over a longer distance than any of the few arrangements that are calculated.", "An ordered moment that is measured by neutrons includes the orbital part, and in an antiferromagnet is lowered by zero-point fluctuations of the spins, while a calculated one is the spin within a sphere."], "ground_state": {"method": "r²SCAN", "program": "dft", "energy_above_hull_meV_per_atom": 0}, "notes_on_the_results": {"notes": ["By their coarse meshes of k-points, the list's energies can be several meV off.", "Spins are opposed in half of the Fe–Fe pairs at 2.77 Å and in all at 3.92 Å. The spins form alternating (111) layers, 2.6 Å apart.", "This is the lowest state found from 24 collinear starts. The list's distances and energies, per Fe, are from rougher runs with fewer k-points, on one structure close to the final one. With the two compared states relaxed and with the full k-points, this state lies 278 meV per Fe below parallel spins. The list leaves out further states, from −1.2 up. In the list, the states at −178, −99 and 0 are metals.", "In its magnetic order, a distortion strains the crystal by up to 1.5%, which is averaged out in the structure that is given."]}}